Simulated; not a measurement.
{"pair": "Se–Y", "atomic_numbers": [34, 39], "series": ["Short-range repulsion between Se and another atom", "Short-range repulsion between Y and another atom"], "about": "The energy of two neutral atoms as they're pushed together, over that of the separate atoms in the same method. It sets how an ion scatters and slows in plasma etching, sputtering and implantation. Each value is that of the lowest electronic state found with the nuclei at rest. A real collision can be too fast to stay in that state, and can eject electrons, and in a solid the neighbours change the last few eV.", "method": "All-electron calculations in PySCF, spin-unrestricted, with scalar relativity (spin-free X2C), Gaussian nuclei, density fitting and no spin–orbit coupling. The basis is Dyall's uncontracted all-electron triple-zeta one, to which we added even-tempered diffuse functions, and d and f functions in its gaps. It has no counterpoise correction. Of the functionals, r²SCAN is the main one, and only ωB97M-V has a term for dispersion.", "search": "At each distance r²SCAN searched the spins and the numbers of filled σ, π, δ and φ orbitals, in the like double-zeta basis, with real orbitals and the symmetry C2v. It moved one electron at a time, tried the neighbouring distances' configurations and orbitals, and tried opposite spins on the two atoms. The other methods ranked up to twelve of its configurations within 2 eV of its lowest, in that basis. Its own lowest few and each of theirs were then run in the triple-zeta basis, where each method gives its lowest. They all start from r²SCAN's orbitals, so they can miss a state that it puts higher or lacks, as where Hartree–Fock would part the two spins further, or slide into another of the same symmetry. No solution's stability was tested, so one may be a saddle point, and too high. For each free atom, up to eight within 2 eV were run in every method. A d-block atom was also run from every high-spin filling of its s and d orbitals, and of their hybrids. Under about 100 eV, Hartree–Fock then made a like search of its own for the pair, and gives the lower of its two results. MP2 and CCSD(T) weren't run on that search's states.", "correlated_methods": "CCSD(T) is unrestricted MP2 in the triple-zeta basis, plus the difference between CCSD(T) and MP2 in the double-zeta one, without its highest empty orbitals. For the pair it's the lowest over the configurations that are lowest in r²SCAN, ωB97M-V or MP2. A run with an amplitude over 0.6 has broken down, and isn't counted, for the pair or for an atom. CCSD(T) also needs the same Hartree–Fock determinant in both bases. So under 100 eV it isn't given where a jump in the difference between their MP2 correlation energies suggests otherwise, as at about 0.2% of points. MP2 and CCSD(T) correlate the outer 27 of the 73 electrons, and are given only at distances where a gap still lies between those and the rest. In MP2 tests of four heavy pairs that freeze shallow shells, that raised the repulsion by up to 4% at 20 to 110 eV, and by up to 16% at a few eV.", "formulas": "ZBL, Kr–C and Molière aren't calculations of this pair. They're the general screened Coulomb formulas that simulators of sputtering and implantation use, with the last two on Firsov's screening length, as in SDTrimSP's manual (Mutzke et al., report IPP 2019-02).", "numerical_checks": "A sample of 89 pairs was searched again, about twice as widely. Atoms with open d shells are the hardest to search, and there is one such atom in 39 of those pairs, and two in 14. Of the sample's 1845 distances, the second search was over 0.05 eV lower at 5 (at worst by 0.08 eV, for Mg–La at 2.2 Å, or 4% of its energy of 2.11 eV), and the first at 4 (at worst by 0.12 eV, for Br–Zr at 2 Å, or 7.1% of its energy of -1.67 eV). At 24 test geometries of 12 pairs, a much finer grid, exact integrals on the same density, and dropping fewer nearly dependent functions each moved r²SCAN's repulsion by at most 0.004 eV, and at most 0.7%.", "lab_check": "This sort of pair hasn't been checked against measurements, which we have only for pairs of noble gases. Pairs of noble gases missed our check against 26 curves of 14 pairs, which were fitted to the scattering of fast beams between 1954 and 1974, and mostly come from one review (Leonas, Sov. Phys. Usp. 15, 266 (1973)). At the middles of those curves, from 0.4 to 78 eV, r²SCAN's closest approach is off by a mean 5.4% (the mark was 5%, the signed mean is +3.7% and the worst 13%), CCSD(T)'s by 5.4% and the ZBL formula's by 9.7%. In its changes between pairs, of a mean 0.61 Å, r²SCAN is off by 21% (the mark was a third), with the right sign in 219 of the 222 over 0.1 Å.", "doubts": ["Some of these results are doubtful; see the notes after them."], "free_atoms_in_r²SCAN": {"Se": {"spin": 2, "highest_filled_level_eV": -5.98}, "Y": {"spin": 1, "highest_filled_level_eV": -3.2}}, "energies_eV": [{"distance_Å": 0.3, "r²SCAN": 8440.7, "LDA": 8420.1, "PBE0": 8435.5, "ωB97M-V": 8441.1, "Hartree–Fock": 8449.3, "ZBL": 8532.0, "Kr–C": 8320.8, "Molière": 8717.4}, {"distance_Å": 0.35, "r²SCAN": 5702.9, "LDA": 5685.1, "PBE0": 5700.4, "ωB97M-V": 5704.9, "Hartree–Fock": 5719.1, "ZBL": 5744.4, "Kr–C": 5614.3, "Molière": 6137.0}, {"distance_Å": 0.4, "r²SCAN": 3944.4, "LDA": 3929.9, "PBE0": 3941.6, "ωB97M-V": 3945.9, "Hartree–Fock": 3954.5, "MP2": 3950.0, "CCSD(T)": 3951.0, "ZBL": 4001.3, "Kr–C": 3909.2, "Molière": 4458.5}, {"distance_Å": 0.45, "r²SCAN": 2833.5, "LDA": 2821.4, "PBE0": 2831.3, "ωB97M-V": 2835.0, "Hartree–Fock": 2842.3, "MP2": 2838.1, "CCSD(T)": 2839.5, "ZBL": 2864.0, "Kr–C": 2791.6, "Molière": 3312.9}, {"distance_Å": 0.5, "r²SCAN": 2108.2, "LDA": 2097.7, "PBE0": 2107.0, "ωB97M-V": 2110.1, "Hartree–Fock": 2118.5, "MP2": 2113.7, "CCSD(T)": 2114.9, "ZBL": 2096.1, "Kr–C": 2035.9, "Molière": 2502.8}, {"distance_Å": 0.6, "r²SCAN": 1133.5, "LDA": 1126.6, "PBE0": 1132.8, "ωB97M-V": 1134.9, "Hartree–Fock": 1139.6, "MP2": 1134.8, "CCSD(T)": 1136.1, "ZBL": 1182.8, "Kr–C": 1139.0, "Molière": 1479.5}, {"distance_Å": 0.7, "r²SCAN": 645.8, "LDA": 640.8, "PBE0": 645.7, "ωB97M-V": 647.2, "Hartree–Fock": 651.3, "MP2": 646.3, "CCSD(T)": 647.6, "ZBL": 703.4, "Kr–C": 671.5, "Molière": 903.2}, {"distance_Å": 0.8, "r²SCAN": 396.2, "LDA": 392.1, "PBE0": 396.3, "ωB97M-V": 397.6, "Hartree–Fock": 401.7, "MP2": 396.6, "CCSD(T)": 397.9, "ZBL": 434.8, "Kr–C": 411.6, "Molière": 563.7}, {"distance_Å": 0.9, "r²SCAN": 255.7, "LDA": 252.1, "PBE0": 255.8, "ωB97M-V": 256.9, "Hartree–Fock": 261.5, "MP2": 256.1, "CCSD(T)": 257.5, "ZBL": 277.1, "Kr–C": 259.8, "Molière": 357.6}, {"distance_Å": 1.0, "r²SCAN": 168.9, "LDA": 165.7, "PBE0": 169.1, "ωB97M-V": 170.2, "Hartree–Fock": 174.2, "MP2": 169.4, "CCSD(T)": 170.7, "ZBL": 181.0, "Kr–C": 167.6, "Molière": 229.7}, {"distance_Å": 1.1, "r²SCAN": 111.9, "LDA": 109.1, "PBE0": 112.1, "ωB97M-V": 113.3, "Hartree–Fock": 117.0, "MP2": 112.4, "CCSD(T)": 113.6, "ZBL": 120.8, "Kr–C": 109.9, "Molière": 149.1}, {"distance_Å": 1.2, "r²SCAN": 74.33, "LDA": 71.93, "PBE0": 74.51, "ωB97M-V": 75.59, "Hartree–Fock": 79.02, "MP2": 74.74, "CCSD(T)": 75.9, "ZBL": 82.18, "Kr–C": 73.02, "Molière": 97.56}, {"distance_Å": 1.3, "r²SCAN": 49.75, "LDA": 47.71, "PBE0": 49.95, "ωB97M-V": 50.87, "Hartree–Fock": 54.07, "MP2": 50.12, "CCSD(T)": 51.09, "ZBL": 56.88, "Kr–C": 49.01, "Molière": 64.29}, {"distance_Å": 1.4, "r²SCAN": 32.92, "LDA": 30.95, "PBE0": 33.18, "ωB97M-V": 33.76, "Hartree–Fock": 36.7, "MP2": 33.05, "CCSD(T)": 33.86, "ZBL": 39.99, "Kr–C": 33.16, "Molière": 42.61}, {"distance_Å": 1.5, "r²SCAN": 21.48, "LDA": 19.32, "PBE0": 21.36, "ωB97M-V": 21.8, "Hartree–Fock": 25.0, "MP2": 21.26, "CCSD(T)": 22.01, "ZBL": 28.53, "Kr–C": 22.58, "Molière": 28.39}, {"distance_Å": 1.6, "r²SCAN": 12.76, "LDA": 10.96, "PBE0": 12.77, "ωB97M-V": 13.34, "Hartree–Fock": 16.21, "MP2": 12.71, "CCSD(T)": 13.48, "ZBL": 20.62, "Kr–C": 15.46, "Molière": 19.0}, {"distance_Å": 1.8, "r²SCAN": 2.37, "LDA": 0.907, "PBE0": 2.407, "ωB97M-V": 2.973, "Hartree–Fock": 5.303, "MP2": 2.35, "CCSD(T)": 3.012, "ZBL": 11.16, "Kr–C": 7.342, "Molière": 8.608}, {"distance_Å": 2.0, "r²SCAN": -2.535, "LDA": -3.751, "PBE0": -2.466, "ωB97M-V": -1.961, "Hartree–Fock": -0.051, "MP2": -2.505, "CCSD(T)": -1.986, "ZBL": 6.28, "Kr–C": 3.535, "Molière": 3.948}, {"distance_Å": 2.2, "r²SCAN": -4.544, "LDA": -5.591, "PBE0": -4.444, "ωB97M-V": -3.982, "Hartree–Fock": -2.375, "MP2": -4.463, "CCSD(T)": -4.076, "ZBL": 3.647, "Kr–C": 1.72, "Molière": 1.829}], "closest_approach": {"about": "The turning point of a head-on collision with that energy in the centre-of-mass frame, by interpolating each method's energies.", "values": [{"energy_eV": 1, "distance_Å": {"r²SCAN": 1.842, "LDA": 1.797, "PBE0": 1.844, "ωB97M-V": 1.862, "Hartree–Fock": 1.945, "MP2": 1.842, "CCSD(T)": 1.863, "ZBL": 2.712, "Kr–C": 2.352, "Molière": 2.359}, "formulas'_errors_in_%_of_r²SCAN's_distance": {"ZBL": 47.2, "Kr–C": 27.7, "Molière": 28.0}, "of_the_methods_but_Hartree–Fock": {"spread_in_%_of_r²SCAN's_distance": 3.6, "against_ZBL": "all stop the atoms closer together"}}, {"energy_eV": 3, "distance_Å": {"r²SCAN": 1.782, "LDA": 1.744, "PBE0": 1.783, "ωB97M-V": 1.799, "Hartree–Fock": 1.868, "MP2": 1.782, "CCSD(T)": 1.8, "ZBL": 2.274, "Kr–C": 2.045, "Molière": 2.071}, "formulas'_errors_in_%_of_r²SCAN's_distance": {"ZBL": 27.6, "Kr–C": 14.8, "Molière": 16.2}, "of_the_methods_but_Hartree–Fock": {"spread_in_%_of_r²SCAN's_distance": 3.2, "against_ZBL": "all stop the atoms closer together"}}, {"energy_eV": 10, "distance_Å": {"r²SCAN": 1.641, "LDA": 1.614, "PBE0": 1.641, "ωB97M-V": 1.65, "Hartree–Fock": 1.696, "MP2": 1.64, "CCSD(T)": 1.652, "ZBL": 1.837, "Kr–C": 1.717, "Molière": 1.762}, "formulas'_errors_in_%_of_r²SCAN's_distance": {"ZBL": 12.0, "Kr–C": 4.6, "Molière": 7.4}, "of_the_methods_but_Hartree–Fock": {"spread_in_%_of_r²SCAN's_distance": 2.3, "against_ZBL": "all stop the atoms closer together"}}, {"energy_eV": 30, "distance_Å": {"r²SCAN": 1.422, "LDA": 1.407, "PBE0": 1.424, "ωB97M-V": 1.428, "Hartree–Fock": 1.453, "MP2": 1.423, "CCSD(T)": 1.429, "ZBL": 1.485, "Kr–C": 1.426, "Molière": 1.486}, "formulas'_errors_in_%_of_r²SCAN's_distance": {"ZBL": 4.4, "Kr–C": 0.2, "Molière": 4.5}, "of_the_methods_but_Hartree–Fock": {"spread_in_%_of_r²SCAN's_distance": 1.5, "against_ZBL": "all stop the atoms closer together"}}, {"energy_eV": 100, "distance_Å": {"r²SCAN": 1.127, "LDA": 1.121, "PBE0": 1.128, "ωB97M-V": 1.131, "Hartree–Fock": 1.14, "MP2": 1.129, "CCSD(T)": 1.132, "ZBL": 1.148, "Kr–C": 1.123, "Molière": 1.194}, "formulas'_errors_in_%_of_r²SCAN's_distance": {"ZBL": 1.9, "Kr–C": -0.4, "Molière": 5.9}, "of_the_methods_but_Hartree–Fock": {"spread_in_%_of_r²SCAN's_distance": 0.9, "against_ZBL": "all stop the atoms closer together"}}, {"energy_eV": 300, "distance_Å": {"r²SCAN": 0.863, "LDA": 0.86, "PBE0": 0.863, "ωB97M-V": 0.864, "Hartree–Fock": 0.867, "MP2": 0.863, "CCSD(T)": 0.864, "ZBL": 0.882, "Kr–C": 0.868, "Molière": 0.939}, "formulas'_errors_in_%_of_r²SCAN's_distance": {"ZBL": 2.2, "Kr–C": 0.6, "Molière": 8.9}, "of_the_methods_but_Hartree–Fock": {"spread_in_%_of_r²SCAN's_distance": 0.5, "against_ZBL": "all stop the atoms closer together"}}, {"energy_eV": 1000, "distance_Å": {"r²SCAN": 0.621, "LDA": 0.62, "PBE0": 0.621, "ωB97M-V": 0.622, "Hartree–Fock": 0.622, "MP2": 0.622, "CCSD(T)": 0.622, "ZBL": 0.631, "Kr–C": 0.624, "Molière": 0.679}, "formulas'_errors_in_%_of_r²SCAN's_distance": {"ZBL": 1.6, "Kr–C": 0.4, "Molière": 9.3}, "of_the_methods_but_Hartree–Fock": {"spread_in_%_of_r²SCAN's_distance": 0.2, "against_ZBL": "all stop the atoms closer together"}}, {"energy_eV": 3000, "distance_Å": {"r²SCAN": 0.4409, "LDA": 0.4403, "PBE0": 0.4408, "ωB97M-V": 0.441, "Hartree–Fock": 0.4414, "MP2": 0.4412, "CCSD(T)": 0.4413, "ZBL": 0.4428, "Kr–C": 0.439, "Molière": 0.4674}, "formulas'_errors_in_%_of_r²SCAN's_distance": {"ZBL": 0.4, "Kr–C": -0.4, "Molière": 6.0}, "of_the_methods_but_Hartree–Fock": {"spread_in_%_of_r²SCAN's_distance": 0.2, "against_ZBL": "all stop the atoms closer together"}}]}, "momentum_transfer_cross_section": {"about": "The classical scattering integral of 1 − cos θ over the impact area, at that energy in the centre-of-mass frame, by our own quadrature. A calculated curve counts only where it's positive, so the pair's attraction is left out. The nuclear stopping is the energy that the moving atom loses to one at rest, integrated over the impact area, and so is that area times half its loss in a head-on collision. It's for the elements' mean masses, and leaves out electronic stopping.", "values": [{"energy_eV": 100, "area_Å²": {"r²SCAN": 4.7, "LDA": 4.64, "PBE0": 4.71, "ωB97M-V": 4.73, "Hartree–Fock": 4.83, "MP2": 4.71, "CCSD(T)": 4.74, "ZBL": 4.84, "Kr–C": 4.59, "Molière": 5.12}, "formulas'_errors_in_%_of_r²SCAN's_area": {"ZBL": 2.8, "Kr–C": -2.4, "Molière": 8.8}, "nuclear_stopping": {"Se on Y": {"energy_in_the_laboratory_eV": 189, "eV_Å²": {"r²SCAN": 442.0, "ZBL": 455.0}}, "Y on Se": {"energy_in_the_laboratory_eV": 213, "eV_Å²": {"r²SCAN": 498.0, "ZBL": 512.0}}}}, {"energy_eV": 300, "area_Å²": {"r²SCAN": 2.85, "LDA": 2.83, "PBE0": 2.85, "ωB97M-V": 2.86, "Hartree–Fock": 2.89, "MP2": 2.86, "CCSD(T)": 2.87, "ZBL": 2.92, "Kr–C": 2.83, "Molière": 3.27}, "formulas'_errors_in_%_of_r²SCAN's_area": {"ZBL": 2.5, "Kr–C": -0.8, "Molière": 14.7}, "nuclear_stopping": {"Se on Y": {"energy_in_the_laboratory_eV": 566, "eV_Å²": {"r²SCAN": 805.0, "ZBL": 826.0}}, "Y on Se": {"energy_in_the_laboratory_eV": 638, "eV_Å²": {"r²SCAN": 907.0, "ZBL": 929.0}}}}, {"energy_eV": 1000, "area_Å²": {"r²SCAN": 1.5, "LDA": 1.49, "PBE0": 1.49, "ωB97M-V": 1.5, "Hartree–Fock": 1.5, "MP2": 1.5, "CCSD(T)": 1.5, "ZBL": 1.56, "Kr–C": 1.52, "Molière": 1.8}, "formulas'_errors_in_%_of_r²SCAN's_area": {"ZBL": 4.2, "Kr–C": 1.6, "Molière": 20.6}, "nuclear_stopping": {"Se on Y": {"energy_in_the_laboratory_eV": 1888, "eV_Å²": {"r²SCAN": 1410.0, "ZBL": 1470.0}}, "Y on Se": {"energy_in_the_laboratory_eV": 2126, "eV_Å²": {"r²SCAN": 1580.0, "ZBL": 1650.0}}}}, {"energy_eV": 3000, "area_Å²": {"r²SCAN": 0.794, "LDA": 0.792, "PBE0": 0.794, "ωB97M-V": 0.795, "Hartree–Fock": 0.796, "MP2": 0.795, "CCSD(T)": 0.795, "ZBL": 0.801, "Kr–C": 0.785, "Molière": 0.916}, "formulas'_errors_in_%_of_r²SCAN's_area": {"ZBL": 0.8, "Kr–C": -1.1, "Molière": 15.3}, "nuclear_stopping": {"Se on Y": {"energy_in_the_laboratory_eV": 5665, "eV_Å²": {"r²SCAN": 2240.0, "ZBL": 2260.0}}, "Y on Se": {"energy_in_the_laboratory_eV": 6377, "eV_Å²": {"r²SCAN": 2520.0, "ZBL": 2540.0}}}}]}, "electronic_states": {"about": "In r²SCAN. The screening is the energy as a share of the bare nuclei's repulsion. The spin is the excess of electrons with one spin over those with the other, or 2S. Where S² is well over S(S + 1), the determinant mixes several spin states, and its spin needn't be the true ground state's. Other methods' spins are given where their lowest configuration's differs. A dipole is positive if the second atom's end is. The next configuration's energy is over the lowest's, and is given only where one that was run lies within 1 eV. It has to differ in its numbers of σ, π, δ or φ electrons, or of doubly filled orbitals.", "values": [{"distance_Å": 0.3, "screening": 0.133, "electrons": "29 σ, 32 π, 12 δ", "spin": 1, "S²": 0.76, "highest_filled_level_eV": -3.35, "dipole_D": -1.76, "starts_tried": 7}, {"distance_Å": 0.35, "screening": 0.105, "electrons": "28 σ, 33 π, 12 δ", "spin": 1, "S²": 0.75, "highest_filled_level_eV": -3.35, "dipole_D": -2.51, "spin_in_other_methods": {"Hartree–Fock": 3}, "next_configuration_eV": 0.94, "starts_tried": 15}, {"distance_Å": 0.4, "screening": 0.0826, "electrons": "28 σ, 33 π, 12 δ", "spin": 1, "S²": 0.75, "highest_filled_level_eV": -3.24, "dipole_D": 1.21, "next_configuration_eV": 0.97, "starts_tried": 11}, {"distance_Å": 0.45, "screening": 0.0668, "electrons": "28 σ, 33 π, 12 δ", "spin": 1, "S²": 0.75, "highest_filled_level_eV": -2.95, "dipole_D": 0.93, "next_configuration_eV": 0.42, "starts_tried": 7}, {"distance_Å": 0.5, "screening": 0.0552, "electrons": "29 σ, 32 π, 12 δ", "spin": 1, "S²": 0.75, "highest_filled_level_eV": -3.2, "dipole_D": 0.33, "starts_tried": 7}, {"distance_Å": 0.6, "screening": 0.0356, "electrons": "30 σ, 32 π, 11 δ", "spin": 1, "S²": 0.75, "highest_filled_level_eV": -4.43, "dipole_D": 2.27, "starts_tried": 16}, {"distance_Å": 0.7, "screening": 0.0237, "electrons": "30 σ, 32 π, 11 δ", "spin": 1, "S²": 0.75, "highest_filled_level_eV": -3.72, "dipole_D": 2.36, "starts_tried": 15}, {"distance_Å": 0.8, "screening": 0.0166, "electrons": "30 σ, 32 π, 11 δ", "spin": 1, "S²": 0.75, "highest_filled_level_eV": -3.21, "dipole_D": 2.43, "starts_tried": 14}, {"distance_Å": 0.9, "screening": 0.0121, "electrons": "30 σ, 32 π, 11 δ", "spin": 1, "S²": 0.75, "highest_filled_level_eV": -2.68, "dipole_D": 2.33, "next_configuration_eV": 0.61, "starts_tried": 14}, {"distance_Å": 1.0, "screening": 0.00885, "electrons": "31 σ, 32 π, 10 δ", "spin": 3, "S²": 3.75, "highest_filled_level_eV": -3.3, "dipole_D": -0.03, "spin_in_other_methods": {"ωB97M-V": 1}, "next_configuration_eV": 0.24, "starts_tried": 18}, {"distance_Å": 1.1, "screening": 0.00645, "electrons": "31 σ, 32 π, 10 δ", "spin": 3, "S²": 3.75, "highest_filled_level_eV": -3.42, "dipole_D": 0.43, "starts_tried": 17}, {"distance_Å": 1.2, "screening": 0.00467, "electrons": "31 σ, 32 π, 10 δ", "spin": 3, "S²": 3.75, "highest_filled_level_eV": -3.17, "dipole_D": 0.78, "starts_tried": 17}, {"distance_Å": 1.3, "screening": 0.00339, "electrons": "31 σ, 32 π, 10 δ", "spin": 3, "S²": 3.76, "highest_filled_level_eV": -2.62, "dipole_D": 0.92, "spin_in_other_methods": {"ωB97M-V": 1, "CCSD(T)": 1}, "next_configuration_eV": 0.29, "starts_tried": 20}, {"distance_Å": 1.4, "screening": 0.00241, "electrons": "32 σ, 32 π, 9 δ", "spin": 3, "S²": 3.75, "highest_filled_level_eV": -3.34, "dipole_D": -0.79, "spin_in_other_methods": {"LDA": 1, "ωB97M-V": 1, "MP2": 1, "CCSD(T)": 1}, "next_configuration_eV": 0.47, "starts_tried": 21}, {"distance_Å": 1.5, "screening": 0.00169, "electrons": "32 σ, 32 π, 9 δ", "spin": 3, "S²": 3.76, "highest_filled_level_eV": -2.88, "dipole_D": 0.29, "spin_in_other_methods": {"LDA": 1, "PBE0": 1, "ωB97M-V": 1, "Hartree–Fock": 1, "MP2": 1, "CCSD(T)": 1}, "next_configuration_eV": 0.05, "starts_tried": 17}, {"distance_Å": 1.6, "screening": 0.00107, "electrons": "33 σ, 32 π, 8 δ", "spin": 1, "S²": 0.75, "highest_filled_level_eV": -3.69, "dipole_D": 1.56, "starts_tried": 14}, {"distance_Å": 1.8, "screening": 0.000223, "electrons": "33 σ, 32 π, 8 δ", "spin": 1, "S²": 0.75, "highest_filled_level_eV": -3.76, "dipole_D": 3.2, "starts_tried": 14}, {"distance_Å": 2.0, "screening": -0.000266, "electrons": "33 σ, 32 π, 8 δ", "spin": 1, "S²": 0.75, "highest_filled_level_eV": -3.92, "dipole_D": 4.38, "starts_tried": 11}, {"distance_Å": 2.2, "screening": -0.000524, "electrons": "33 σ, 32 π, 8 δ", "spin": 1, "S²": 0.75, "highest_filled_level_eV": -4.14, "dipole_D": 5.38, "starts_tried": 13}]}, "convergence_with_the_basis": [{"distance_Å": 0.45, "r²SCAN_eV": {"double_zeta": 2854.8, "triple_zeta": 2833.5, "quadruple_zeta": 2830.2}, "triple_over_quadruple_in_%": 0.1}, {"distance_Å": 0.9, "r²SCAN_eV": {"double_zeta": 256.6, "triple_zeta": 255.7, "quadruple_zeta": 254.8}, "triple_over_quadruple_in_%": 0.4}, {"distance_Å": 1.4, "r²SCAN_eV": {"double_zeta": 33.03, "triple_zeta": 32.92, "quadruple_zeta": 32.79}, "triple_over_quadruple_in_%": 0.4}, {"distance_Å": 1.8, "r²SCAN_eV": {"double_zeta": 2.348, "triple_zeta": 2.37, "quadruple_zeta": 2.352}, "triple_over_quadruple_in_%": 0.8}], "against_VASP": {"about": "How close VASP's PAW files can come. These are other runs than those above: r²SCAN without spin and with Fermi smearing of 0.3 eV, for the pair and its atoms, so that both codes treat spin and occupations alike. The values are free energies. VASP had its PBE-made files, a cubic box of 11 Å and the stated cutoff. Its error is against PySCF with all electrons, and includes those of its frozen cores, its overlapping spheres, its cutoff and its box, and that of PySCF's basis. The box's reached 3.5% in tests with Cs, at 3 eV. VASP's error is given as a percentage only where the all-electron repulsion is over 3 eV. A null is a run that didn't converge or finish, as VASP's may not where its spheres overlap far.", "values": [{"distance_Å": 1.0, "all_electrons_eV": 168.8, "VASP_eV": {"Se and Y_sv at 400 eV": 118.5, "Se_sv_GW and Y_sv_GW at 900 eV": 194.4}, "error_in_%": {"Se and Y_sv at 400 eV": -29.8, "Se_sv_GW and Y_sv_GW at 900 eV": 15.1}}, {"distance_Å": 1.1, "all_electrons_eV": 112.3, "VASP_eV": {"Se and Y_sv at 400 eV": 81.19, "Se_sv_GW and Y_sv_GW at 900 eV": 121.3}, "error_in_%": {"Se and Y_sv at 400 eV": -27.7, "Se_sv_GW and Y_sv_GW at 900 eV": 8.0}}, {"distance_Å": 1.2, "all_electrons_eV": 74.8, "VASP_eV": {"Se and Y_sv at 400 eV": 56.23, "Se_sv_GW and Y_sv_GW at 900 eV": 77.61}, "error_in_%": {"Se and Y_sv at 400 eV": -24.8, "Se_sv_GW and Y_sv_GW at 900 eV": 3.7}}, {"distance_Å": 1.3, "all_electrons_eV": 49.86, "VASP_eV": {"Se and Y_sv at 400 eV": 39.32, "Se_sv_GW and Y_sv_GW at 900 eV": 50.65}, "error_in_%": {"Se and Y_sv at 400 eV": -21.1, "Se_sv_GW and Y_sv_GW at 900 eV": 1.6}}, {"distance_Å": 1.4, "all_electrons_eV": 32.98, "VASP_eV": {"Se and Y_sv at 400 eV": 27.36, "Se_sv_GW and Y_sv_GW at 900 eV": 33.18}, "error_in_%": {"Se and Y_sv at 400 eV": -17.0, "Se_sv_GW and Y_sv_GW at 900 eV": 0.6}}, {"distance_Å": 1.5, "all_electrons_eV": 21.08, "VASP_eV": {"Se and Y_sv at 400 eV": 18.41, "Se_sv_GW and Y_sv_GW at 900 eV": 21.09}, "error_in_%": {"Se and Y_sv at 400 eV": -12.7, "Se_sv_GW and Y_sv_GW at 900 eV": 0.0}}, {"distance_Å": 1.6, "all_electrons_eV": 12.55, "VASP_eV": {"Se and Y_sv at 400 eV": 11.48, "Se_sv_GW and Y_sv_GW at 900 eV": 12.5}, "error_in_%": {"Se and Y_sv at 400 eV": -8.5, "Se_sv_GW and Y_sv_GW at 900 eV": -0.4}}, {"distance_Å": 1.8, "all_electrons_eV": 2.216, "VASP_eV": {"Se and Y_sv at 400 eV": 2.15, "Se_sv_GW and Y_sv_GW at 900 eV": 2.159}}, {"distance_Å": 2.0, "all_electrons_eV": -2.684, "VASP_eV": {"Se and Y_sv at 400 eV": -2.68, "Se_sv_GW and Y_sv_GW at 900 eV": -2.721}}, {"distance_Å": 2.2, "all_electrons_eV": -4.693, "VASP_eV": {"Se and Y_sv at 400 eV": -4.696, "Se_sv_GW and Y_sv_GW at 900 eV": -4.712}}]}, "notes_on_the_results": {"doubts": ["At 0.5, 1.3 Å a coupled-cluster amplitude is over 0.25, so one determinant describes the pair poorly, and MP2 and CCSD(T) are less sure there."]}, "run_times": ["a free atom's levels in PySCF, in r²SCAN and then Hartree–Fock, to choose its frozen core, 2 runs (1 atoms): 4 to 7 s each on 16 vCPUs (AMD EPYC).", "all-electron runs of a free atom in PySCF: a search of its configurations in r²SCAN, and then LDA, PBE0, ωB97M-V, Hartree–Fock, MP2 and CCSD(T), 2 runs (1 atoms): 25 to 101 s each on 16 vCPUs (AMD EPYC).", "all-electron runs of the pair at each distance in PySCF: a search of its configurations in r²SCAN, and then LDA, PBE0, ωB97M-V, Hartree–Fock, MP2 and CCSD(T) (2 atoms): 4,378 s on 32 vCPUs (AMD EPYC).", "a search of the pair's configurations, in all-electron Hartree–Fock in PySCF (2 atoms): 2,492 s on 16 vCPUs (AMD EPYC).", "all-electron runs of a free atom in PySCF, from each high-spin filling of its s and d orbitals: r²SCAN, LDA, PBE0, ωB97M-V, Hartree–Fock, MP2 and CCSD(T) (1 atoms): 120 s on 16 vCPUs (AMD EPYC).", "all-electron r²SCAN single points without spin in PySCF, of the pair and its atoms (2 atoms): 150 s on 16 vCPUs (Intel Xeon)."]}